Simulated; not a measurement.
{"fragment": "Br2", "formula": "Br2", "face": "Mo(321)", "about": "Part of a network of reactions for the thermal atomic layer deposition of Mo on itself. The slab was cut from the crystal at rev-vdW-DF2's lattice (a = 3.149 Å), and is 8.2 Å thick, with its lowest 45% of atoms held. It has narrow (110) terraces, between close-packed steps. In rev-vdW-DF2's tests of this slab with Cl, CO and an adatom, a finer k-mesh than the energies' moved an energy of adsorption by up to 0.02 eV (0.9%), a wider cell (where the site was the same) by 0.010 eV (0.5%), and more held layers by 0.007 eV (0.4%), where the percentages are of those energies' mean size.", "method": "Plane-wave PAW DFT. rev-vdW-DF2 made the structures and vibrations, from starts that learned potentials proposed, and r²SCAN+rVV10, optB88-vdW and RPBE are single points on those structures. optB88-vdW is close kin to rev-vdW-DF2, so their agreement shows little, and RPBE has no dispersion, so it binds large fragments too weakly. A star marks what is adsorbed. Each fragment is alone in its cell on a clean face, where a film that grows is crowded and rough. Energies are electronic, with no zero-point energy unless they say so. The slab is Mo66, with its lowest 30 atoms held, in a cell of 1.11 nm² by 22.5 Å, with a dipole correction. Its k-mesh is 2×2 shifted for structures and 3×3 for energies, which are extrapolated from a Gaussian smearing of 0.2 eV. Each energy had a search for lower electronic states. rev-vdW-DF2's also tested for a magnet, and the other methods have spin only where it found one. Free molecules and solids were relaxed in rev-vdW-DF2 too, in cells and meshes of their own, and each method has one cutoff for them and the slab. Atoms count as bonded within 1.22 times the sum of their covalent radii plus 0.1 Å, and hollows of different stacking aren't told apart. Wavenumbers are with the slab held still, so by the reduced mass the stretch of a bond to one of its atoms is too low, by up to about half where that atom is much the lighter.", "search": "The learned potential PET-MAD relaxed 40 starts, which were made by docking it at random sites. Another learned potential relaxed 48 more starts. DFT relaxed 2 of the proposed structures.", "known_errors": ["Against 9 binding energies of H, O and small molecules on Ru, Rh and Ir, derived from measurements, the mean absolute error was 0.33 eV (29% of the mean size) in rev-vdW-DF2, 0.49 (43%) in r²SCAN+rVV10, 0.33 (29%) in optB88-vdW and 0.29 (25%) in RPBE. In rev-vdW-DF2, all of them were too strong. RPBE's error is mostly that of NH₃ and two alkanes, which it binds too weakly or not at all. In rev-vdW-DF2, 7 differences between them of over 0.2 eV (0.61 on average) were 25% off, and 100% had the right sign. So rev-vdW-DF2 missed our pass mark (0.2 eV and 25%, with differences under 50% off and 85% right in sign). Trends between faces are barely tested. No measured case had a halogen, a precursor or a large ligand, or was on Mo or a compound.", "A random 75 early fragments were searched again, about three times as hard and from another seed. In rev-vdW-DF2 that found a state over 0.1 eV lower (3% of a mean formation energy) in 6 of them, by at most 0.8 eV. The larger ones among them had had about 50 to 65 starts on PET-MAD, where later ones have 112."], "first_starts_that_became_something_else_on_PET-MAD": {"2 Br*": 40}, "outcome": "No minimum was found in which it stays whole. In rev-vdW-DF2 the lowest of its starts relaxed to 2 Br*.", "run_times": ["a search for a fragment's poses with the learned potential PET-MAD (68 atoms): 110 s on 16 vCPUs (AMD EPYC).", "relaxations with a learned potential, and not DFT (68 atoms): 8 s on one shared H100.", "rev-vdW-DF2 relaxation of a slab, 3 runs (66 to 68 atoms): 29 to 68 s each on 16 vCPUs (AMD EPYC).", "rev-vdW-DF2 single point on a slab, with a search for lower electronic states, 2 runs (66 atoms): 15 to 253 s each on 16 vCPUs (AMD EPYC).", "r²SCAN+rVV10 single point on a slab, with a search for lower electronic states (66 atoms): 109 s on 16 vCPUs (AMD EPYC).", "optB88-vdW single point on a slab, with a search for lower electronic states (66 atoms): 31 s on 16 vCPUs (AMD EPYC).", "RPBE single point on a slab, with a search for lower electronic states (66 atoms): 29 s on 16 vCPUs (AMD EPYC)."]}